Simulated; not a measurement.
{"formula": "LaPdBi", "space_group": "F-43m", "property": "relaxed structure and ground state", "method": {"name": "vdW-DF3-opt2", "program": "VASP 6.6.1", "in_general": "The crystal is relaxed with density functional theory in VASP, a plane-wave PAW code, using vdW-DF3-opt2, a nonlocal van der Waals functional, with spin. DFT starts from a learned potential's guess (PET-MAD or PET-OMat) where that lies near the starting structure, and from the starting structure too where the guess goes far. A few collinear magnetic orders are tried wherever a moment survives, and the relaxation keeps the starting symmetry unless such an order lowers it. All this is at 0 K, for perfectly ordered crystals, without zero-point energy, spin–orbit coupling or a Hubbard U. VASP gives the energies, forces and stresses, and our own optimiser moves the atoms and the cell, with the stress corrected for the finite cutoff.", "caveats": ["Spin–orbit coupling, which is left out, may narrow or close this gap. In our tests on 266 insulators with bismuth, pooled over methods from PBE and r²SCAN to hybrids and G₀W₀, it took 0.45 eV off the gap in the median, and up to 1.7."]}, "values": {"volume_Å3_per_atom": 27.32, "density_g_per_cm3": 9.2, "formation_energy_eV_per_atom": -0.982, "band_gap_eV": 0.27, "least_direct_gap_eV": 0.32, "magnetic_order": "none"}, "structure": {"cell": {"a": 6.896}, "sites": [["La", "4a", 0, 0, 0], ["Pd", "4c", 0.25, 0.25, 0.25], ["Bi", "4b", 0.5, 0.5, 0.5]], "relaxed_in": "vdW-DF3-opt2", "starting_structure": "a calculated one from the Materials Project", "before_relaxation": {"space_group": "F-43m", "cell": {"a": 6.925}, "sites": [["La", "4a", 0, 0, 0], ["Pd", "4c", 0.25, 0.25, 0.25], ["Bi", "4b", 0.5, 0.5, 0.5]]}}, "notes_on_the_results": {"notes": ["Relaxed LaPdBi: space group F-43m, 3 atoms in the primitive cell, 27.32 Å³ per atom, 9.20 g/cm³", "Neighbours: La has 4 Pd at 2.99 Å and 6 Bi at 3.45 Å. Pd has 4 Bi at 2.99 Å and 4 La at 2.99 Å. Bi has 4 Pd at 2.99 Å and 6 La at 3.45 Å.", "Formation energy: −0.982 eV per atom, from double hcp La (space group P6_3/mmc), fcc Pd (space group Fm-3m, ferromagnetic in vdW-DF3-opt2, unlike the real metal) and rhombohedral Bi (space group R-3m).", "Magnetism: no moments survive from a start with parallel spins.", "Band gap (vdW-DF3-opt2): 0.27 eV, indirect, from Γ to a point near k = (0.73, 0, 0). The least direct gap is 0.32 eV, at Γ. Spin–orbit coupling, which is left out, may narrow or close this gap. In our tests on 266 insulators with bismuth, pooled over methods from PBE and r²SCAN to hybrids and G₀W₀, it took 0.45 eV off the gap in the median, and up to 1.7. Here k is in the reciprocal axes of the conventional cell."]}, "run_times": {"this_calculation": ["VASP, vdW-DF3-opt2 single point, 2 runs (3 atoms): 28 s (6×6×6 k-mesh) and 42 s (4×4×4 k-mesh, spin-polarised, light settings) on 16 vCPUs.", "The learned potential PET-OMat, finite-difference Hessian to precondition DFT's relaxation (3 atoms): 9 s on 4 vCPUs (Intel Xeon).", "VASP, vdW-DF3-opt2 relaxation (3 atoms, 5×5×5 k-mesh, 3 steps): 60 s on 16 vCPUs (AMD EPYC).", "VASP, vdW-DF3-opt2 single point with band energies (3 atoms, 6×6×6 k-mesh, bands at 79 k-points): 41 s on 16 vCPUs (Intel Xeon).", "Together these used 46 vCPU-minutes."]}}